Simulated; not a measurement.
{"material": "amorphous Al₀.₈Ge₀.₂O₁.₆ on Ge", "family": "amorphous insulators on silicon, germanium and other cubic channels", "design": {"channel": "Ge", "host": "Al", "guest": "Ge", "share": 0.2, "nitrogen": 0}, "what": "one cell of amorphous Al₀.₈Ge₀.₂O₁.₆", "formula": "Al36Ge9O72", "method": "Quenched from the melt with the learned potential PET-MAD, which also gave the vibrations, and relaxed with its cell in r²SCAN (our DFT code). The gap with vibrations is from one snapshot, so its difference from the gap at rest is noisy. A gap is at Γ. It passes over one filled level for every 20 anions, and up to as many empty ones that are spread over fewer than ten atoms. Our DFT code is version 0.2.0, and VASP is version 6.6.1, in our patched build r10. PET-MAD gives forces in two ways, as the gradient of its energy and by a quicker direct prediction, which needn't agree with it. This cell was quenched with the gradient, and the glasses in the method's own check against measurements with the direct forces. The optical permittivity is from r²SCAN in VASP.", "check_against_measurements": {"summary": "This method failed its check, against internal photoemission from one group on 12 channels and photoemission from seven groups on silicon. Between channels, a change in the insulator's conduction edge over the channel's valence edge was 0.68 eV off (root mean square), where 0.5 was allowed and predicting no change gives 0.70. A change of insulator was 0.69 eV off for electrons, against 0.64, and 0.87 for holes, against 0.92. Without silica, both were about twice as far off as predicting no change. Against internal photoemission, the conduction edges of insulators other than silica lay 0.5 eV too low on silicon, on average, and 0.5 eV too high on germanium. Barriers for holes were 0.7 eV too high on average, and Al₂O₃'s and HfO₂'s on silicon 0.9 to 2.3 eV too high. Nine of the alloy channels weren't compared, SiGe among them. The channel's gap, which the barrier for electrons subtracts, is unchecked, as are the density, the permittivity and the bonds.", "properties": {}}, "caveats": ["By our own rule, a cell is partly crystallised if its cations' strongest Bragg peak is over half a perfect crystal's. Glassy ones have 0.15 to 0.4 of it, and some lie between.", "The hybrid's gaps of these glasses can miss those of real films by about 2 eV either way. Silica's is 9.9 eV against a measured 8.9 (Afanas'ev and Stesmans, 2000)."], "quench_ps": 14.4, "partly_crystallised": false, "density_g_cm3": 3.538, "optical_permittivity_zz": 2.871, "gap_ev": {"r2scan": 4.031, "hse06": 5.199, "dielectric_dependent_pbe0": 6.977, "dielectric_dependent_pbe0_with_vibrations": 6.745}, "cations": {"Al": {"anions_around": 4.75, "median_bond_angstrom": 1.821}, "Ge": {"anions_around": 4.333, "median_bond_angstrom": 1.791}}, "largest_force_left_ev_angstrom": 0.046, "structure_from_learned_potential": {"lattice_angstrom": [[10.936, 0.0, 0.0], [0.0, 10.936, 0.0], [0.0, 0.0, 10.936]], "sites_fractional": [["O", 0.8912, 0.8049, 0.6233], ["Al", 0.4008, 0.7986, 0.9386], ["O", 0.1961, 0.7787, 0.2837], ["O", 0.2237, 0.3961, 0.16], ["Al", 0.4893, 0.5373, 0.0299], ["O", 0.9454, 0.3203, 0.1321], ["Ge", 0.0421, 0.7222, 0.8219], ["Ge", 0.9393, 0.2419, 0.2965], ["Al", 0.6659, 0.6213, 0.4135], ["O", 0.2191, 0.1731, 0.5229], ["O", 0.344, 0.9571, 0.9336], ["Al", 0.7417, 0.6128, 0.1554], ["O", 0.4356, 0.8082, 0.7759], ["Al", 0.9297, 0.6377, 0.5776], ["O", 0.9851, 0.4919, 0.5299], ["O", 0.6845, 0.3519, 0.1298], ["Al", 0.0819, 0.0727, 0.1109], ["Al", 0.7322, 0.2853, 0.7465], ["O", 0.9798, 0.5997, 0.7311], ["Ge", 0.2775, 0.6808, 0.3735], ["O", 0.4208, 0.2071, 0.0246], ["O", 0.3656, 0.099, 0.2285], ["O", 0.5747, 0.5044, 0.904], ["O", 0.9758, 0.092, 0.9703], ["O", 0.6322, 0.0037, 0.392], ["Al", 0.2961, 0.3136, 0.039], ["O", 0.5891, 0.2636, 0.8239], ["O", 0.0552, 0.9807, 0.5583], ["Al", 0.819, 0.3748, 0.0435], ["O", 0.1705, 0.3792, 0.6518], ["O", 0.8356, 0.5346, 0.0476], ["Al", 0.5512, 0.258, 0.1073], ["O", 0.1942, 0.1814, 0.0354], ["O", 0.2647, 0.4076, 0.9076], ["O", 0.6862, 0.9429, 0.6447], ["O", 0.0492, 0.364, 0.3269], ["O", 0.7015, 0.7026, 0.7631], ["Al", 0.0489, 0.5185, 0.3847], ["Al", 0.0664, 0.429, 0.1643], ["O", 0.722, 0.9202, 0.1714], ["O", 0.5727, 0.9944, 0.8745], ["Ge", 0.4583, 0.2368, 0.7454], ["Al", 0.6734, 0.3866, 0.3055], ["Al", 0.5917, 0.0609, 0.5554], ["O", 0.4878, 0.5868, 0.6679], ["Al", 0.9662, 0.6346, 0.0869], ["Al", 0.1177, 0.9997, 0.7112], ["Ge", 0.9455, 0.2004, 0.8511], ["O", 0.7801, 0.927, 0.9286], ["O", 0.8535, 0.7261, 0.1675], ["O", 0.0887, 0.5409, 0.0281], ["O", 0.6869, 0.1973, 0.581], ["Al", 0.4178, 0.9763, 0.7873], ["O", 0.3431, 0.3382, 0.3789], ["O", 0.3927, 0.6161, 0.2659], ["Al", 0.6346, 0.9478, 0.0222], ["Al", 0.7251, 0.7792, 0.6207], ["O", 0.2146, 0.9709, 0.1277], ["O", 0.4404, 0.412, 0.122], ["O", 0.3162, 0.2039, 0.8003], ["O", 0.2148, 0.5293, 0.3808], ["Al", 0.0085, 0.4223, 0.6789], ["Al", 0.2719, 0.3221, 0.5371], ["O", 0.1928, 0.6795, 0.8366], ["Al", 0.8732, 0.8747, 0.2157], ["Al", 0.4448, 0.7503, 0.6199], ["O", 0.3648, 0.6403, 0.9906], ["O", 0.6197, 0.7441, 0.314], ["O", 0.2302, 0.9879, 0.4073], ["O", 0.0671, 0.1306, 0.2662], ["Ge", 0.6901, 0.0601, 0.2481], ["O", 0.9582, 0.1763, 0.4575], ["Ge", 0.4199, 0.1982, 0.3368], ["O", 0.8152, 0.3052, 0.8999], ["Al", 0.3268, 0.0288, 0.535], ["Al", 0.1027, 0.0961, 0.4325], ["O", 0.2747, 0.9797, 0.6856], ["O", 0.8992, 0.9063, 0.3688], ["O", 0.9661, 0.7463, 0.9611], ["O", 0.5872, 0.7467, 0.5298], ["O", 0.0387, 0.8911, 0.809], ["Al", 0.5033, 0.7391, 0.1983], ["O", 0.5603, 0.2569, 0.2814], ["Al", 0.2741, 0.9219, 0.2686], ["Al", 0.8303, 0.2486, 0.5233], ["O", 0.4856, 0.0889, 0.6846], ["Al", 0.9401, 0.921, 0.9579], ["O", 0.3307, 0.7066, 0.5177], ["Al", 0.2229, 0.5612, 0.9416], ["O", 0.0395, 0.7072, 0.4745], ["O", 0.5801, 0.4746, 0.4329], ["O", 0.7386, 0.5349, 0.2925], ["O", 0.5883, 0.6244, 0.1159], ["Al", 0.3216, 0.0736, 0.0543], ["O", 0.0131, 0.5681, 0.235], ["O", 0.7788, 0.6421, 0.5251], ["Al", 0.5342, 0.4529, 0.5827], ["O", 0.9812, 0.9339, 0.1159], ["O", 0.4494, 0.1316, 0.4751], ["O", 0.5137, 0.8333, 0.0548], ["O", 0.8744, 0.3264, 0.6583], ["Ge", 0.9775, 0.8554, 0.4935], ["O", 0.7995, 0.3165, 0.3783], ["O", 0.082, 0.1479, 0.7619], ["Al", 0.7155, 0.9995, 0.7957], ["O", 0.6085, 0.0982, 0.1101], ["O", 0.4217, 0.3405, 0.617], ["Al", 0.1831, 0.2934, 0.7981], ["O", 0.4263, 0.858, 0.2874], ["O", 0.0318, 0.3491, 0.8347], ["O", 0.6644, 0.4379, 0.6823], ["Al", 0.5407, 0.8592, 0.407], ["O", 0.8165, 0.1257, 0.7716], ["Ge", 0.6186, 0.5704, 0.7705], ["Al", 0.3296, 0.4606, 0.263], ["O", 0.4538, 0.9173, 0.5366], ["O", 0.8301, 0.1289, 0.2384]]}, "structure_after_r2scan": {"lattice_angstrom": [[10.996, -0.146, -0.107], [-0.146, 10.92, -0.004], [-0.107, -0.004, 10.859]], "sites_fractional": [["O", 0.8907, 0.8055, 0.6237], ["Al", 0.3952, 0.7964, 0.9382], ["O", 0.198, 0.7784, 0.2787], ["O", 0.2203, 0.3986, 0.1593], ["Al", 0.4846, 0.536, 0.0307], ["O", 0.9436, 0.3206, 0.1322], ["Ge", 0.0442, 0.7254, 0.8245], ["Ge", 0.9403, 0.2421, 0.2974], ["Al", 0.6641, 0.621, 0.4114], ["O", 0.2218, 0.1723, 0.5247], ["O", 0.3449, 0.9563, 0.9329], ["Al", 0.7402, 0.6101, 0.1512], ["O", 0.4337, 0.806, 0.776], ["Al", 0.9272, 0.6366, 0.5777], ["O", 0.9843, 0.4933, 0.5296], ["O", 0.6838, 0.3505, 0.1271], ["Al", 0.0832, 0.074, 0.1114], ["Al", 0.7345, 0.2845, 0.745], ["O", 0.9831, 0.6015, 0.7315], ["Ge", 0.2797, 0.6833, 0.3707], ["O", 0.4208, 0.2088, 0.0234], ["O", 0.3653, 0.0982, 0.2273], ["O", 0.5648, 0.5019, 0.9032], ["O", 0.9774, 0.0928, 0.9705], ["O", 0.6328, 0.0037, 0.3929], ["Al", 0.2984, 0.3164, 0.0424], ["O", 0.5937, 0.2614, 0.8254], ["O", 0.0568, 0.9812, 0.5577], ["Al", 0.818, 0.3726, 0.0424], ["O", 0.1723, 0.3804, 0.6499], ["O", 0.8323, 0.533, 0.0449], ["Al", 0.5539, 0.2513, 0.1065], ["O", 0.196, 0.1828, 0.0357], ["O", 0.2638, 0.4101, 0.9098], ["O", 0.6855, 0.9416, 0.6456], ["O", 0.05, 0.3662, 0.3289], ["O", 0.7028, 0.7024, 0.767], ["Al", 0.0499, 0.5218, 0.386], ["Al", 0.0653, 0.4308, 0.165], ["O", 0.7218, 0.9175, 0.1705], ["O", 0.5749, 0.9937, 0.8731], ["Ge", 0.46, 0.237, 0.7472], ["Al", 0.674, 0.3859, 0.3057], ["Al", 0.5896, 0.0594, 0.5564], ["O", 0.4897, 0.5845, 0.6659], ["Al", 0.9641, 0.6346, 0.0865], ["Al", 0.1209, 0.0023, 0.7118], ["Ge", 0.9482, 0.2011, 0.8504], ["O", 0.7803, 0.9255, 0.9289], ["O", 0.8524, 0.725, 0.165], ["O", 0.0843, 0.5417, 0.0275], ["O", 0.6876, 0.1967, 0.5817], ["Al", 0.4194, 0.9742, 0.7872], ["O", 0.3428, 0.3385, 0.3791], ["O", 0.3937, 0.6174, 0.2672], ["Al", 0.6345, 0.9448, 0.0209], ["Al", 0.7252, 0.7786, 0.6227], ["O", 0.212, 0.9711, 0.1242], ["O", 0.4348, 0.413, 0.1255], ["O", 0.3172, 0.2079, 0.7991], ["O", 0.215, 0.5311, 0.38], ["Al", 0.0117, 0.4224, 0.6776], ["Al", 0.2727, 0.323, 0.5379], ["O", 0.1939, 0.6855, 0.8449], ["Al", 0.8723, 0.8735, 0.2142], ["Al", 0.4466, 0.7482, 0.6207], ["O", 0.3625, 0.6394, 0.9956], ["O", 0.6185, 0.7457, 0.3152], ["O", 0.2297, 0.9878, 0.4055], ["O", 0.0672, 0.1325, 0.2671], ["Ge", 0.6916, 0.0555, 0.2492], ["O", 0.959, 0.1761, 0.4589], ["Ge", 0.4194, 0.2008, 0.3365], ["O", 0.8195, 0.3044, 0.8981], ["Al", 0.3285, 0.0284, 0.535], ["Al", 0.1036, 0.0961, 0.4323], ["O", 0.2752, 0.978, 0.6849], ["O", 0.8958, 0.906, 0.3689], ["O", 0.9655, 0.7471, 0.961], ["O", 0.5863, 0.7469, 0.5308], ["O", 0.042, 0.8934, 0.8109], ["Al", 0.5034, 0.7396, 0.1964], ["O", 0.5589, 0.2586, 0.2803], ["Al", 0.276, 0.9245, 0.2661], ["Al", 0.8311, 0.2465, 0.5224], ["O", 0.4836, 0.0892, 0.6848], ["Al", 0.9402, 0.9213, 0.9576], ["O", 0.328, 0.7081, 0.5193], ["Al", 0.2194, 0.5612, 0.9459], ["O", 0.0352, 0.7086, 0.4738], ["O", 0.5798, 0.4729, 0.4314], ["O", 0.7367, 0.536, 0.2913], ["O", 0.5873, 0.625, 0.1149], ["Al", 0.3198, 0.0741, 0.0513], ["O", 0.0113, 0.5688, 0.2349], ["O", 0.7753, 0.6403, 0.5272], ["Al", 0.5374, 0.4516, 0.5821], ["O", 0.9801, 0.9349, 0.1172], ["O", 0.4506, 0.1312, 0.4734], ["O", 0.5122, 0.8321, 0.0532], ["O", 0.8751, 0.3274, 0.6575], ["Ge", 0.9758, 0.8553, 0.4938], ["O", 0.7998, 0.3156, 0.3774], ["O", 0.0842, 0.1488, 0.7628], ["Al", 0.7166, 0.9989, 0.7964], ["O", 0.6079, 0.0941, 0.1114], ["O", 0.4242, 0.3392, 0.6167], ["Al", 0.1854, 0.2947, 0.7979], ["O", 0.4265, 0.8583, 0.2859], ["O", 0.036, 0.3495, 0.8331], ["O", 0.666, 0.4388, 0.6853], ["Al", 0.5405, 0.8584, 0.4079], ["O", 0.8194, 0.1241, 0.7701], ["Ge", 0.6179, 0.5691, 0.7735], ["Al", 0.3288, 0.4617, 0.2642], ["O", 0.4561, 0.9183, 0.5367], ["O", 0.8299, 0.1284, 0.2373]]}, "run_times": ["r²SCAN and HSE06 on the channel's crystal in our DFT code (8 atoms): 44 s on 16 vCPUs (Intel Xeon).", "melt and quench of the insulator on the channel with PET-MAD, 10 runs (247 atoms): 576 to 3,037 s each on 16 vCPUs (AMD EPYC, Intel Xeon).", "r²SCAN relaxation of the stack in our DFT code, 10 runs (247 atoms): 176 to 418 s each on 16 vCPUs (AMD EPYC, Intel Xeon).", "melt, quench and vibrations of the glass with PET-MAD, on its energy's gradient, 6 runs (117 atoms): 3,536 to 3,741 s each on 4 vCPUs (AMD EPYC).", "r²SCAN relaxation of the glass in our DFT code, 6 runs (117 atoms): 115 to 601 s each on 16 vCPUs (AMD EPYC, Intel Xeon).", "levels of the glass in our DFT code, once with HSE06 and twice with dielectric-dependent PBE0, 6 runs (117 atoms): 158 to 299 s each on 16 vCPUs (AMD EPYC, Intel Xeon)."]}